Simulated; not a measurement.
{"formula": "IrAsBr2", "space_group": "P3m1", "property": "spin–orbit splittings at the band edges", "method": {"name": "r²SCAN with spin–orbit coupling", "program": "dft", "known_error": "In our tests on 11 semiconductors with no atom heavier than tellurium, r²SCAN's split-off energies were typically 5% under the measured ones (in Carrier and Wei, arXiv:cond-mat/0403409), while its gaps are usually too narrow, and its spin splittings have had only one test against measurement (Sakano et al., arXiv:1205.3005)."}, "notes": ["The bands, and so the gap, were made self-consistent with spin–orbit coupling, with no atom moved.", "Coordinates of k are in the reciprocal axes of the conventional cell.", "The remaining notes are on the crystal's structure and ground state.", "In our tests on compounds of Rh, Ir, Pd, Pt or Au with oxygen or a halogen, the gap in r²SCAN+rVV10 was typically 30 to 50% narrower than HSE06's, which may itself be too wide.", "With spin–orbit coupling a gap in r²SCAN+rVV10 is usually too narrow, so it needn't be nearer the real one than the gap without."], "values": {"r²SCAN_gap_without_the_coupling_eV": 1.58, "r²SCAN_gap_with_the_coupling_eV": 1.39, "valence_top_at": "near k = (0.24, 0, 0.15)", "conduction_bottom_at": "H", "valence_spin_splitting_meV": 260, "conduction_spin_splitting_meV": 38}, "structure": {"cell": {"a": 3.712, "c": 7.999}, "sites": [["Ir", "1a", 0, 0, 0], ["As", "1b", "1/3", "2/3", 0.1309], ["Br", "1b", "1/3", "2/3", 0.4208], ["Br", "1c", "2/3", "1/3", 0.7985]], "relaxed_in": "r²SCAN+rVV10", "starting_structure": "a calculated one from the Alexandria database"}, "ground_state": {"method": "r²SCAN+rVV10", "program": "dft", "energy_above_hull_meV_per_atom": 49, "magnetic_order": "none"}, "notes_on_the_results": {"notes": ["Without the coupling, neither edge is a threefold level that lies clear of the other bands, so no split-off energy is given.", "Spins at the valence edge: the next level's spin isn't opposed to the edge's. The edge and the nearest level with an opposed spin lie 265 meV apart. The edge is a valley away from the k-points at which time reversal makes them meet, so it has no linear coefficient.", "Spins at the conduction edge: the band's two branches lie 38 meV apart, with their spins along [0 0 1]. The edge is a valley away from the k-points at which time reversal makes them meet, so it has no linear coefficient."]}, "run_times": {"this_property": ["r²SCAN single point, 2 runs (4 atoms): 6 s (108 k-points) and 9 s (500 k-points) on 4 vCPUs (Intel Xeon).", "r²SCAN single point with band energies, 3 runs (4 atoms, 108 k-points): from 6 s (bands at 15 k-points) to 10 s (bands at 71 k-points) on 4 vCPUs (Intel Xeon), summing to 24 s.", "r²SCAN+SOC single point with band energies (4 atoms, 108 k-points, with a search for the band edges over many further k-points): 11 s on 16 vCPUs (Intel Xeon).", "Together these used 5.5 vCPU-minutes."]}}